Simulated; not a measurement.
{"formula": "NbPdAu2", "space_group": "P4/mmm", "property": "orbital make-up of the electronic states", "method": {"name": "r²SCAN, with Löwdin's projections of the states", "program": "our DFT code", "known_error": "In our tests on 61 crystals, our DFT code and VASP agreed within 0.05 eV on a centre and 1 point on a share nine times in ten, but another choice of orbitals often changes a share by 10 to 60% of itself, and typically moves a centre by 0.1 eV, or by 0.3 for an early metal's d and 0.7 for a metal's p."}, "notes": ["Our DFT code projects the states on free atoms' orbitals, made orthogonal by Löwdin's method, and our own script averages over energy, so counts and shares are approximate.", "A shell's centre is the mean energy of the middle 80% of its filled states, over all its element's atoms, and its marks are the means around their 10% and 90% points. Its count includes its share of the bonds, so a formally empty shell has one too.", "Energies are from the Fermi level, and states are counted down to −12 eV, or −17 for Nb 4d. A shell may have gaps between its marks, so its centre is a mean and needn't be a level. Weight in a distant band can pull a mark far out, and the centre too.", "Densities of states are of both spins, and are converged to about 5%, except beside narrow peaks and in dips. Those at the Fermi level are averaged over about 0.1 eV, so beside a steep edge they take in its tail.", "The rest of the states lies in shells that aren't named, such as most elements' outer s, or in no orbital, as between the atoms. Most metals' empty p shells aren't projected on, so their neighbours' counts and shares take in part of that weight.", "These states are calculated without spin–orbit coupling, which would split Au 5d."], "structure": {"cell": {"a": 2.884, "c": 8.035}, "sites": [["Nb", "1a", 0, 0, 0], ["Pd", "1b", 0, 0, 0.5], ["Au", "2h", 0.5, 0.5, 0.2535]], "relaxed_in": "r²SCAN", "starting_structure": "a calculated one from the Alexandria database"}, "values": {"filled_shells": {"Nb 4d": {"electrons_per_atom": 4.3, "centre_eV": -2.48, "lower_mark_eV": -6.1, "upper_mark_eV": -0.4}, "Pd 4d": {"electrons_per_atom": 9.4, "centre_eV": -2.35, "lower_mark_eV": -5.1, "upper_mark_eV": -1.1}, "Au 5d": {"electrons_per_atom": 9.6, "centre_eV": -4.98, "lower_mark_eV": -6.4, "upper_mark_eV": -2.6}}, "states_at_the_fermi_level_per_eV_per_atom": 0.48, "mean_states_per_eV_per_atom_in_ranges_from_the_fermi_level": {"−1.5 to 0 eV": 1.03, "−0.3 to 0 eV": 0.5, "0 to 0.3 eV": 0.57, "0 to 1.5 eV": 0.53}, "shares_at_the_fermi_level_percent": {"Nb 4d": 51, "Pd 4d": 17, "Au 5d": 11, "the rest": 21}, "states_at_the_fermi_level_per_eV_per_atom_of_its_element": {"Nb 4d": 0.98, "Pd 4d": 0.33, "Au 5d": 0.11}}, "ground_state": {"method": "r²SCAN", "program": "our DFT code", "energy_above_hull_meV_per_atom": 85, "magnetic_order": "none"}, "notes_on_the_results": {"notes": ["Within 1.5 eV of the Fermi level the density of states, per eV and atom and averaged over about 0.1 eV, is highest (2.23) at −1.30 eV. It stays above half of that from −1.68 to −0.98 eV, which reaches beyond those 1.5 eV. Within 1.5 eV of the Fermi level it is lowest (0.37) at +1.15 eV."]}, "run_times": {"this_property": ["Our DFT code, r²SCAN single point with density of states (4 atoms, 720 k-points, 4,232-point k-mesh for the density of states): 56 s on 4 vCPUs (Intel Xeon)."]}}